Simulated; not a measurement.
{"formula": "LaCo2Ga", "space_group": "Pmma", "property": "relaxed structure and formation energy", "method": {"name": "r²SCAN", "program": "dft", "known_error": "On magnetic metals in our tests, it missed measured formation enthalpies by 0.08 eV per atom and volumes by 2% on average. Its competing phases and elements may have used any of our builds. Put on one zero, their energies agreed within 0.13 meV per atom in nine of ten, but about one magnetic run in fifty ended in another state."}, "notes": ["A learned potential took the relaxation's first steps, and DFT finished it. No distortion of lower symmetry was looked for, except any that an order of spins or orbitals brings, so the crystal may be unstable against one.", "The hull is built from a list of measured and predicted phases of these elements, in the same method. Most of those were relaxed by a learned potential and then loosely by DFT, which in a few left the potential's cell as it was.", "In our tests the cohesive energies of 22 transition metals missed by 0.4 eV per atom on average, and a compound carries its elements' errors in proportion.", "The states at the Fermi level are averaged over about 0.1 eV.", "A label such as Co1 counts that element's sites, in the structure's order.", "The formation energy is relative to double hcp La, ferromagnetic fcc Co (lower in r²SCAN than its usual form) and α-Ga.", "Our list of phases has no other structure of this formula, so none was compared.", "r²SCAN puts the magnetic metals Cr, Fe and Co too low in energy beside many of their compounds, so one that has been made can seem unstable, most of all where that element is among its competing phases. In our tests, the formation energies of CoSb, Co₂P, Zr₂Co, HfCo₂, FeGe, FeSi and Cr₃Si lay about 0.1 to 0.2 eV per atom above measured ones, but those of Pt's alloys with Cr or Fe (CrPt₃, FePt, FePt₃ and Fe₃Pt) lay about as far below.", "r²SCAN can give a metal moments that are too large, or that the real one lacks, and can choose the wrong order."], "caution": "Some of these results are doubtful; see the notes after them.", "values": {"formation_energy_eV_per_atom": -0.29, "energy_above_hull_meV_per_atom": 55, "cohesive_energy_eV_per_atom": 4.35, "band_gap_eV": 0.0, "states_at_fermi_level_per_eV_per_atom": 0.82, "unenhanced_sommerfeld_coefficient_mJ_per_K2_per_mol_of_atoms": 1.94, "density_g_per_cm3": 7.4, "volume_Å3_per_atom": 18.33, "magnetic_order": "antiferromagnetic", "kind_of_order_is_decided_in_this_method": false, "net_moment_μB_per_formula_unit": 0.0, "dimensions_of_bonding": 3, "is_polar": false, "nearest_neighbours_Å": {"Co–Co": 2.41, "Co–Ga": 2.49, "La–Co": 2.81}, "neighbours": {"La": "7 Co (1 at 2.81, 2 at 3.16 and 4 at 3.29 Å), 6 Ga (4 at 3.27 and 2 at 3.37 Å) and 4 La (2 at 3.65 and 2 at 3.94 Å)", "Co1": "6 Co (4 at 2.41 and 2 at 2.60 Å), 2 Ga at 2.49 Å and 4 La at 3.29 Å [icosahedron]", "Co2": "6 Co (4 at 2.41 and 2 at 2.80 Å), 2 Ga at 2.54 Å and 3 La (1 at 2.81 and 2 at 3.16 Å)", "Ga": "4 Co (2 at 2.49 and 2 at 2.54 Å) and 6 La (4 at 3.27 and 2 at 3.37 Å)"}, "shortest_distances_of_other_pairs_Å": {"Ga–Ga": 3.91}, "lowest_mixture_of_other_formulas": [{"formula": "LaGa", "space_group": "Cmcm", "share_of_atoms": 0.5, "formation_energy_eV_per_atom": -0.69, "structure_is_from": "the Materials Project"}, {"formula": "Co", "share_of_atoms": 0.5}], "energy_above_that_mixture_meV_per_atom": 55}, "structure": {"cell": {"a": 5.205, "b": 3.938, "c": 7.153}, "sites": [["La", "2e", 0.25, 0, 0.3211], ["Co", "2b", 0, 0.5, 0], ["Co", "2e", 0.25, 0, 0.9285], ["Ga", "2f", 0.25, 0.5, 0.7037]], "relaxed_in": "r²SCAN", "before_relaxation": {"source": "a calculated one from the Alexandria database", "space_group": "Pmma", "cell": {"a": 5.082, "b": 4.045, "c": 6.949}, "sites": [["La", "2e", 0.25, 0, 0.3093], ["Co", "2b", 0, 0.5, 0], ["Co", "2e", 0.25, 0, 0.9085], ["Ga", "2f", 0.25, 0.5, 0.6911]]}}, "notes_on_the_results": {"notes": ["The relaxed crystal is itself among the listed phases, one from Alexandria.", "The magnetic order is undecided, since the lowest states are too close to rank with confidence."]}, "run_times": {"relaxation_and_ground_state": ["The learned potential PET-OMat, first guess at the structure, which DFT may not use (8 atoms): 13 s on 4 vCPUs (AMD EPYC).", "r²SCAN single point, 6 runs (8 atoms): from 16 s (320 k-points, light settings) to 64 s (320 k-points, spin-polarised, light settings) on 4 vCPUs (AMD EPYC), summing to 3.0 min.", "r²SCAN single point, 20 runs (spin-polarised): from 13 s (16 atoms, 160 k-points, light settings) to 36 s (16 atoms, 189 k-points, light settings) on 16 vCPUs (AMD EPYC), summing to 7.2 min.", "r²SCAN relaxation, 4 runs (spin-polarised): from 24 s (8 atoms, 280 k-points, 7 steps) to 55 s (16 atoms, 144 k-points, 8 steps) on 16 vCPUs (AMD EPYC), summing to 2.8 min.", "r²SCAN single point (8 atoms, 320 k-points, spin-polarised, light settings): 11 min on 4 vCPUs (AMD EPYC).", "r²SCAN single point with band energies (16 atoms, 330 k-points, bands at 174 k-points, spin-polarised): 50 s on 16 vCPUs (AMD EPYC).", "Together these used 3.8 vCPU-hours."]}}